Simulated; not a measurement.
{"material": "amorphous In₇₂Zn₁₇Al₁₁ oxide", "nominal_atomic_percent": {"Al": 4.55, "In": 29.81, "O": 58.59, "Zn": 7.04}, "how_its_cells_were_made": "The learned potential PET-MAD-S 1.6 cooled 6 melts of about 99 atoms (starting temperature 3000 to 3300 K) at 67 to 220 K/ps, with its pressure corrected to DFT's, to 45% of their starting temperature, and then to 300 K in a few ps. VASP, in r²SCAN+rVV10 without spin, then relaxed each glass's atoms and volume at 0 K. Springs kept the hot anions from pairing. So fast a quench leaves more disorder than a real glass has, and the composition may really crystallise or unmix.", "cell": "Number 5 of 6. One cell's values scatter about the glass's.", "atoms_in_the_cell": {"Al": 4, "In": 30, "O": 58, "Zn": 7}, "structure": {"method": "A learned potential's quench, last relaxed in r²SCAN+rVV10 by our DFT code.", "cubic_cell_side_angstrom": 10.842, "positions_angstrom": {"Al": [[10.55, 6.86, 1.46], [2.78, 4.31, 5.75], [9.86, 1.38, 7.16], [8.92, 9.62, 5.62]], "In": [[1.72, 4.02, 8.87], [6.83, 0.47, 7.63], [9.55, 7.09, 9.2], [6.17, 8.7, 3.95], [4.63, 5.91, 8.68], [7.73, 3.39, 5.19], [9.53, 0.96, 10.37], [4.62, 2.56, 10.35], [0.13, 4.7, 3.52], [1.69, 7.36, 9.36], [4.6, 7.88, 0.84], [1.91, 9.8, 0.88], [7.61, 3.56, 8.29], [4.93, 0.2, 1.71], [10.53, 1.34, 3.96], [2.8, 6.83, 3.64], [4.19, 10.43, 9.36], [7.52, 2.66, 2.04], [1.94, 1.99, 1.41], [7.42, 8.84, 0.02], [7.8, 6.41, 2.26], [5.47, 5.85, 5.58], [0.85, 7.33, 6.27], [4.83, 4.35, 2.52], [9.88, 9.54, 2.35], [3.89, 8.83, 6.55], [9.99, 4.32, 0.09], [2.51, 10.21, 3.9], [2.2, 1.39, 6.93], [4.89, 1.44, 4.61]], "O": [[9.08, 2.58, 0.69], [8.06, 8.51, 8.88], [1.55, 5.54, 5.08], [5.38, 7.14, 7.21], [8.76, 0.05, 6.81], [3.15, 2.58, 8.69], [2.58, 7.49, 7.44], [1.23, 6.05, 2.29], [7.29, 8.95, 5.66], [0.22, 6.22, 10.6], [1.79, 8.38, 4.67], [7.03, 6.48, 4.24], [8.81, 2.51, 3.67], [3.51, 3.54, 1.11], [3.42, 1.17, 2.98], [3.42, 2.59, 5.69], [10.82, 1.29, 8.6], [0.04, 5.99, 7.83], [0.17, 8.66, 8.91], [0.33, 1.1, 5.93], [9.17, 2.99, 6.83], [5.53, 9.76, 0.07], [0.4, 8.47, 1.21], [5.94, 1.89, 1.0], [1.08, 3.56, 10.81], [6.08, 3.1, 3.7], [1.37, 3.64, 6.87], [0.85, 10.82, 2.77], [9.63, 5.22, 1.93], [3.06, 8.65, 10.32], [6.74, 4.71, 1.53], [0.87, 2.84, 3.05], [9.51, 5.0, 4.98], [2.84, 5.61, 9.75], [9.81, 8.13, 5.98], [5.31, 1.33, 8.79], [8.74, 7.22, 0.45], [5.76, 4.13, 9.33], [4.01, 4.78, 6.99], [3.91, 6.22, 1.89], [8.68, 10.35, 0.79], [6.95, 4.69, 6.6], [3.39, 0.71, 0.25], [5.44, 9.72, 7.75], [9.3, 10.42, 4.11], [8.12, 1.61, 8.89], [6.25, 1.96, 6.25], [8.55, 5.01, 9.51], [3.93, 4.97, 4.35], [3.58, 10.71, 5.59], [6.49, 8.09, 1.96], [2.51, 10.5, 8.08], [5.91, 10.73, 3.53], [5.74, 6.9, 10.2], [4.49, 7.76, 4.75], [3.47, 9.21, 2.22], [9.51, 7.53, 3.01], [0.71, 0.49, 0.13]], "Zn": [[2.34, 5.18, 0.85], [4.73, 2.87, 7.38], [6.87, 5.37, 10.54], [8.86, 6.85, 4.9], [0.82, 10.43, 9.02], [10.45, 4.5, 6.63], [6.85, 8.29, 7.49]]}}, "density": {"method": "The volume that VASP's r²SCAN+rVV10 gave after the learned potential's quench.", "known_error": "It was 4% from the measured density (root mean square) in 45 oxide glasses and dense films.", "g_per_cm3": 6.43}, "thermal_conductivity": {"method": "Calculated by the harmonic theory of Allen and Feldman, in r²SCAN+rVV10 without spin, by our plane-wave PAW DFT code. That relaxed the cell's atoms again at its volume, to 0.003 eV/Å, and found its force constants by perturbation theory, at 500 eV and Γ. They were interpolated to 4×4×4 wavevectors, with the long-ranged forces of the Born charges. A mode's diffusivity sums its couplings to the others by the heat flux, and we gave that sum's delta function a Gaussian's standard deviation of 1 meV, which is four spacings of the lower half of the modes. The modes have Bose–Einstein statistics, and the structure is frozen at every temperature. Anharmonicity, the long free paths of sound waves, any electrons' heat and a film's interfaces are left out.", "known_error": "It usually reads low, and it failed its check on films. For about 55 bulk oxide glasses at room temperature, it gave a median 0.8 of the measured value, and 0.65 to 1.1 for eight in ten. About a quarter of those were measured as diffusivities, which we multiplied by our own heat capacities. For 19 oxide and nitride films the median was 0.8 too, but that range was 0.5 to 1.6, and it predicted the changes between one laboratory's films no better than assuming none. In–Zn and In–Ga–Zn oxides read 0.45 to 0.75, and no oxide of Hf or Zr could be checked. Other temperatures are nearly unchecked, and the cold values can be much lower still, as Si₃N₄'s was at 100 K.", "at_300_k_w_per_m_k": 0.81, "along_x_y_and_z_at_300_k_w_per_m_k": [0.821, 0.754, 0.855], "by_temperature_w_per_m_k": {"100 K": 0.464, "150 K": 0.604, "200 K": 0.7, "250 K": 0.766, "300 K": 0.81, "400 K": 0.864, "500 K": 0.892, "600 K": 0.909}}, "dielectric_response": {"method": "Perturbation theory in r²SCAN+rVV10 by our DFT code, on a shifted 2×2×2 mesh, with the ions' part from the harmonic modes at Γ. One soft mode can dominate that part in a cell.", "known_error": "These weren't themselves checked against measurements. In 356 oxide cells both constants were a median 2% above those of a method in VASP, whose static constant erred by about 25% against measured oxides. That one was 1.6 to 1.8 times too high for five of nine films with much La or Zr, and only 0.4 to 0.6 of the four highest measured constants, those of Nb₂O₅, SrTa₂O₆, LaLuO₃ and a bismuth borate.", "electronic_dielectric_constant": 4.32, "static_dielectric_constant": 18.4, "mean_born_charges_e": {"Al": 2.88, "In": 3.24, "O": -2.13, "Zn": 2.13}}, "notes_on_the_results": {"remarks": ["3 of the 6 melts showed Bragg peaks at first, and ended amorphous only when cooled again, faster."]}, "run_times": ["r²SCAN+rVV10 relaxation, perturbation theory with a field and Allen–Feldman sums in our DFT code (99 atoms): 577 s on 16 vCPUs (AMD EPYC)."]}